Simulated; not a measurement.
{"series": "Responses to fields and strains: Hf0.5Zr0.5O2 with 2 Ge on cation sites and n uncompensated anion vacancies, in a cell of 32 formula units, stress-free", "what_changes": "the number n", "about": "These values are gathered from the members' own records, and the series may have further members that aren't given here. A pair of members is compared in the methods that have both. The methods disagree on it if two put it in opposite orders, each by more than any stated margin, and it's otherwise too close to tell if one is within that margin. Signs are counted likewise. A percentage is null where the mean size is within the margin. Agreement between methods doesn't show that they're right.", "quantities": [{"quantity": "the polar phase's mean static permittivity", "methods_and_checks": ["DFT, for one domain at 0 K, from structures that the learned potential PET-MAD proposed. Each functional has its own relaxations. Against measurements, the static permittivity of stress-free cells in r²SCAN+rVV10 had errors of −31 to +145% (8 values) in HfO2 and its alloys and −11 to +27% (6 values) in ZrO2 and its alloys."], "members": [{"member": "n = 0 (Hf15Zr15Ge2O64)", "r²SCAN+rVV10": 24.4, "r²SCAN": 25.7, "PBEsol": 25.5, "LDA": 23.7, "HSE06": 25.0}, {"member": "n = 1 (Hf15Zr15Ge2O63)", "r²SCAN+rVV10": 24.0, "r²SCAN": 24.4, "PBEsol": 26.0, "LDA": 25.0, "HSE06": 23.4}, {"member": "n = 2 (Hf15Zr15Ge2O62)", "r²SCAN+rVV10": 25.3, "r²SCAN": 24.4, "PBEsol": 25.4, "LDA": 26.7, "HSE06": 23.3}], "agreement": {"margin": 0.2, "all methods": {"on_each_member's_sign": {"agree": 3, "disagree": 0}, "on_each_pair's_order": {"agree": 0, "disagree": 3}}, "r²SCAN against r²SCAN+rVV10": {"on_each_member's_sign": {"agree": 3, "disagree": 0}, "on_each_pair's_order": {"agree": 1, "disagree": 1, "too_close_to_tell": 1}, "mean_difference": 0.267, "mean_absolute_difference_as_percent_of_the_mean_size": 3.5, "mean_absolute_difference_in_changes_between_members_as_percent_of_their_mean_size": 169.2}, "PBEsol against r²SCAN+rVV10": {"on_each_member's_sign": {"agree": 3, "disagree": 0}, "on_each_pair's_order": {"agree": 0, "disagree": 2, "too_close_to_tell": 1}, "mean_difference": 1.07, "mean_absolute_difference_as_percent_of_the_mean_size": 4.3, "mean_absolute_difference_in_changes_between_members_as_percent_of_their_mean_size": 146.2}, "LDA against r²SCAN+rVV10": {"on_each_member's_sign": {"agree": 3, "disagree": 0}, "on_each_pair's_order": {"agree": 2, "disagree": 1}, "mean_difference": 0.567, "mean_absolute_difference_as_percent_of_the_mean_size": 4.2, "mean_absolute_difference_in_changes_between_members_as_percent_of_their_mean_size": 161.5}, "HSE06 against r²SCAN+rVV10": {"on_each_member's_sign": {"agree": 3, "disagree": 0}, "on_each_pair's_order": {"agree": 1, "disagree": 1, "too_close_to_tell": 1}, "mean_difference": -0.667, "mean_absolute_difference_as_percent_of_the_mean_size": 4.3, "mean_absolute_difference_in_changes_between_members_as_percent_of_their_mean_size": 200.0}}}, {"quantity": "the polar phase's e33, in C/m²", "methods_and_checks": ["DFT, for one domain at 0 K, from structures that the learned potential PET-MAD proposed. Each functional has its own relaxations. Signs are for an axis along the polarisation, as counted from the fluorite structure. This quantity wasn't checked against measurements in HfO2 or ZrO2."], "members": [{"member": "n = 0 (Hf15Zr15Ge2O64)", "r²SCAN+rVV10": -1.77, "r²SCAN": -1.75, "PBEsol": -1.65, "LDA": -1.75, "HSE06": -1.82}, {"member": "n = 1 (Hf15Zr15Ge2O63)", "r²SCAN+rVV10": -1.65, "r²SCAN": -1.49, "PBEsol": -1.59, "LDA": -1.74, "HSE06": -1.43}, {"member": "n = 2 (Hf15Zr15Ge2O62)", "r²SCAN+rVV10": -2.07, "r²SCAN": -1.5, "PBEsol": -1.61, "LDA": -2.25, "HSE06": -1.33}], "agreement": {"margin": 0.015, "all methods": {"on_each_member's_sign": {"agree": 3, "disagree": 0}, "on_each_pair's_order": {"agree": 0, "disagree": 2, "too_close_to_tell": 1}}, "r²SCAN against r²SCAN+rVV10": {"on_each_member's_sign": {"agree": 3, "disagree": 0}, "on_each_pair's_order": {"agree": 1, "disagree": 1, "too_close_to_tell": 1}, "mean_difference": 0.25, "mean_absolute_difference_as_percent_of_the_mean_size": 13.7, "mean_absolute_difference_in_changes_between_members_as_percent_of_their_mean_size": 131.0}, "PBEsol against r²SCAN+rVV10": {"on_each_member's_sign": {"agree": 3, "disagree": 0}, "on_each_pair's_order": {"agree": 2, "disagree": 1}, "mean_difference": 0.213, "mean_absolute_difference_as_percent_of_the_mean_size": 11.7, "mean_absolute_difference_in_changes_between_members_as_percent_of_their_mean_size": 95.2}, "LDA against r²SCAN+rVV10": {"on_each_member's_sign": {"agree": 3, "disagree": 0}, "on_each_pair's_order": {"agree": 2, "disagree": 0, "too_close_to_tell": 1}, "mean_difference": -0.0833, "mean_absolute_difference_as_percent_of_the_mean_size": 5.3, "mean_absolute_difference_in_changes_between_members_as_percent_of_their_mean_size": 47.6}, "HSE06 against r²SCAN+rVV10": {"on_each_member's_sign": {"agree": 3, "disagree": 0}, "on_each_pair's_order": {"agree": 1, "disagree": 2}, "mean_difference": 0.303, "mean_absolute_difference_as_percent_of_the_mean_size": 18.4, "mean_absolute_difference_in_changes_between_members_as_percent_of_their_mean_size": 188.1}}}, {"quantity": "the polar phase's d33 with its plane clamped, in pm/V", "methods_and_checks": ["DFT, for one domain at 0 K, from structures that the learned potential PET-MAD proposed. Each functional has its own relaxations. Signs are for an axis along the polarisation, as counted from the fluorite structure. This quantity wasn't checked against measurements in HfO2 or ZrO2."], "members": [{"member": "n = 0 (Hf15Zr15Ge2O64)", "note": "Its own record lists a doubt. The polar phase's softest strain has a modulus of 68 GPa in r²SCAN+rVV10, 55 GPa in r²SCAN, 66 GPa in PBEsol, 79 GPa in LDA and 48 GPa in HSE06, so the constants d that involve it are uncertain.", "r²SCAN+rVV10": -4.54, "r²SCAN": -4.55, "PBEsol": -4.41, "LDA": -4.48, "HSE06": -4.68}, {"member": "n = 1 (Hf15Zr15Ge2O63)", "r²SCAN+rVV10": -4.54, "r²SCAN": -4.09, "PBEsol": -4.52, "LDA": -4.75, "HSE06": -3.83}, {"member": "n = 2 (Hf15Zr15Ge2O62)", "r²SCAN+rVV10": -6.65, "r²SCAN": -4.48, "PBEsol": -4.97, "LDA": -7.47, "HSE06": -3.83}], "agreement": {"margin": 0.05, "all methods": {"on_each_member's_sign": {"agree": 3, "disagree": 0}, "on_each_pair's_order": {"agree": 0, "disagree": 2, "too_close_to_tell": 1}}, "r²SCAN against r²SCAN+rVV10": {"on_each_member's_sign": {"agree": 3, "disagree": 0}, "on_each_pair's_order": {"agree": 1, "disagree": 1, "too_close_to_tell": 1}, "mean_difference": 0.87, "mean_absolute_difference_as_percent_of_the_mean_size": 16.7, "mean_absolute_difference_in_changes_between_members_as_percent_of_their_mean_size": 103.3}, "PBEsol against r²SCAN+rVV10": {"on_each_member's_sign": {"agree": 3, "disagree": 0}, "on_each_pair's_order": {"agree": 2, "disagree": 0, "too_close_to_tell": 1}, "mean_difference": 0.61, "mean_absolute_difference_as_percent_of_the_mean_size": 11.6, "mean_absolute_difference_in_changes_between_members_as_percent_of_their_mean_size": 78.7}, "LDA against r²SCAN+rVV10": {"on_each_member's_sign": {"agree": 3, "disagree": 0}, "on_each_pair's_order": {"agree": 2, "disagree": 0, "too_close_to_tell": 1}, "mean_difference": -0.323, "mean_absolute_difference_as_percent_of_the_mean_size": 6.9, "mean_absolute_difference_in_changes_between_members_as_percent_of_their_mean_size": 41.7}, "HSE06 against r²SCAN+rVV10": {"on_each_member's_sign": {"agree": 3, "disagree": 0}, "on_each_pair's_order": {"agree": 0, "disagree": 1, "too_close_to_tell": 2}, "mean_difference": 1.13, "mean_absolute_difference_as_percent_of_the_mean_size": 23.3, "mean_absolute_difference_in_changes_between_members_as_percent_of_their_mean_size": 140.3}}}, {"quantity": "the tetragonal phase's mean static permittivity", "methods_and_checks": ["DFT, for one domain at 0 K, from structures that the learned potential PET-MAD proposed. Each functional has its own relaxations. Against measurements, the static permittivity of stress-free cells in r²SCAN+rVV10 had errors of −31 to +145% (8 values) in HfO2 and its alloys and −11 to +27% (6 values) in ZrO2 and its alloys."], "members": [{"member": "n = 0 (Hf15Zr15Ge2O64)", "note": "In HSE06 the tetragonal cell has distorted with the cell's own period, and only 77% of the Hf and Zr that could have eight bonds keep them. That can halve its permittivity. The other methods are in a less distorted form. In r²SCAN+rVV10 the tetragonal cell would deform if it were wholly free, so its permittivity is only that of a held cell. The other methods weren't tested for that.", "PBEsol": 53.5, "LDA": 37.7, "HSE06": 67.3}, {"member": "n = 1 (Hf15Zr15Ge2O63)", "note": "In r²SCAN+rVV10, r²SCAN and HSE06 the tetragonal cell has distorted with the cell's own period, and only 38 to 69% of the Hf and Zr that could have eight bonds keep them. That can halve its permittivity. The other methods are in a less distorted form.", "r²SCAN+rVV10": 42.5, "r²SCAN": 52.5, "PBEsol": 48.3, "LDA": 41.9, "HSE06": 27.3}, {"member": "n = 2 (Hf15Zr15Ge2O62)", "note": "In r²SCAN and HSE06 the tetragonal cell has distorted with the cell's own period, and only 36 to 49% of the Hf and Zr that could have eight bonds keep them. That can halve its permittivity. The other methods are in a less distorted form. In r²SCAN+rVV10 the tetragonal cell would deform if it were wholly free, so its permittivity is only that of a held cell. The other methods weren't tested for that.", "PBEsol": 40.5, "LDA": 37.8, "HSE06": 33.9}]}, {"quantity": "the monoclinic phase's mean static permittivity", "methods_and_checks": ["DFT, for one domain at 0 K, from structures that the learned potential PET-MAD proposed. Each functional has its own relaxations. Against measurements, the static permittivity of stress-free cells in r²SCAN+rVV10 had errors of −31 to +145% (8 values) in HfO2 and its alloys and −11 to +27% (6 values) in ZrO2 and its alloys."], "members": [{"member": "n = 0 (Hf15Zr15Ge2O64)", "r²SCAN+rVV10": 18.6, "r²SCAN": 19.1, "PBEsol": 19.4, "LDA": 18.5, "HSE06": 18.5}, {"member": "n = 1 (Hf15Zr15Ge2O63)", "r²SCAN+rVV10": 18.4, "r²SCAN": 18.7, "PBEsol": 19.4, "LDA": 18.5, "HSE06": 18.0}, {"member": "n = 2 (Hf15Zr15Ge2O62)", "r²SCAN+rVV10": 19.0, "r²SCAN": 19.3, "PBEsol": 20.2, "LDA": 19.2, "HSE06": 18.5}], "agreement": {"margin": 0.2, "all methods": {"on_each_member's_sign": {"agree": 3, "disagree": 0}, "on_each_pair's_order": {"agree": 1, "disagree": 0, "too_close_to_tell": 2}}, "r²SCAN against r²SCAN+rVV10": {"on_each_member's_sign": {"agree": 3, "disagree": 0}, "on_each_pair's_order": {"agree": 1, "disagree": 0, "too_close_to_tell": 2}, "mean_difference": 0.367, "mean_absolute_difference_as_percent_of_the_mean_size": 2.0, "mean_absolute_difference_in_changes_between_members_as_percent_of_their_mean_size": 33.3}, "PBEsol against r²SCAN+rVV10": {"on_each_member's_sign": {"agree": 3, "disagree": 0}, "on_each_pair's_order": {"agree": 2, "disagree": 0, "too_close_to_tell": 1}, "mean_difference": 1.0, "mean_absolute_difference_as_percent_of_the_mean_size": 5.4, "mean_absolute_difference_in_changes_between_members_as_percent_of_their_mean_size": 66.7}, "LDA against r²SCAN+rVV10": {"on_each_member's_sign": {"agree": 3, "disagree": 0}, "on_each_pair's_order": {"agree": 2, "disagree": 0, "too_close_to_tell": 1}, "mean_difference": 0.0667, "mean_absolute_difference_as_percent_of_the_mean_size": 0.7, "mean_absolute_difference_in_changes_between_members_as_percent_of_their_mean_size": 50.0}, "HSE06 against r²SCAN+rVV10": {"on_each_member's_sign": {"agree": 3, "disagree": 0}, "on_each_pair's_order": {"agree": 1, "disagree": 0, "too_close_to_tell": 2}, "mean_difference": -0.333, "mean_absolute_difference_as_percent_of_the_mean_size": 1.8, "mean_absolute_difference_in_changes_between_members_as_percent_of_their_mean_size": 66.7}}}]}